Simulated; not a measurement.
{"formula": "CaZnGe2O6", "space_group": "C2/c", "property": "Bader charges", "method": {"name": "r²SCAN, with Bader's analysis of the density", "program": "our DFT code", "known_error": "In our tests on over 100 crystals, our DFT code's and VASP's mean charges of an element differed by 0.01 e in the median, and by about 0.3 e at most, in perchlorates, where our DFT code's match a calculation with all the electrons."}, "notes": ["A Bader charge is not an oxidation state: in a salt it's usually smaller, and in an alloy it also counts how the atoms share the space.", "Our own script averages the atoms' charges, and gives any maximum of the density on a bond between two like atoms of a non-metal or metalloid to those atoms.", "The remaining notes are on the crystal's structure and ground state.", "The gap in r²SCAN is typically 20 to 30% too narrow, by our tests."], "structure": {"cell": {"a": 10.172, "b": 8.956, "c": 5.434, "beta": 105.24}, "sites": [["Ca", "4e", 0, 0.1957, 0.25], ["Zn", "4e", 0, 0.5915, 0.25], ["Ge", "8f", 0.2157, 0.0985, 0.7734], ["O", "8f", 0.1085, 0.4076, 0.1342], ["O", "8f", 0.1371, 0.2629, 0.6562], ["O", "8f", 0.1413, 0.0297, 0.0158]], "relaxed_in": "r²SCAN", "starting_structure": "a measured one from the Crystallography Open Database"}, "values": {"mean_charges_e": {"Ca": 1.64, "Zn": 1.42, "Ge": 2.45, "O": -1.32}, "mean_basin_volumes_Å3": {"Ca": 11.7, "Zn": 8.7, "Ge": 7.8, "O": 13.9}}, "ground_state": {"method": "r²SCAN", "program": "our DFT code", "energy_above_hull_meV_per_atom": 10, "magnetic_order": "none"}, "run_times": {"this_property": ["Our DFT code, r²SCAN single point with Bader charges (20 atoms, 180 k-points): 7 s on 16 vCPUs (AMD EPYC)."]}}